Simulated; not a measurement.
{"formula": "Rb(O2)2", "space_group": "Cmce", "property": "relaxed structure and formation energy", "method": {"name": "r²SCAN", "program": "dft", "known_error": "On oxides and halides in our tests, it missed measured formation enthalpies by 0.07 eV per atom and volumes by 1% on average. Its competing phases and elements may have used any of our builds. Put on one zero, their energies agreed within 0.13 meV per atom in nine of ten, but about one magnetic run in fifty ended in another state."}, "notes": ["DFT took every step of the relaxation. No distortion of lower symmetry was looked for, except any that an order of spins or orbitals brings, so the crystal may be unstable against one.", "The hull is built from a list of measured and predicted phases of these elements, in the same method. Most of those were relaxed by a learned potential and then loosely by DFT, which in a few left the potential's cell as it was.", "The states at the Fermi level are averaged over about 0.1 eV.", "The formation energy is relative to bcc Rb and O₂ molecules.", "r²SCAN can give a metal moments that are too large, or that the real one lacks, and can choose the wrong order."], "caution": "Some of these results are doubtful; see the notes after them.", "structure": {"cell": {"a": 7.799, "b": 6.169, "c": 7.866}, "sites": [["Rb", "4a", 0, 0, 0], ["O", "16g", 0.1935, 0.1525, 0.3078]], "relaxed_in": "r²SCAN", "before_relaxation": {"source": "a calculated one from the Alexandria database", "space_group": "P2_1/c", "cell": {"a": 4.879, "b": 7.893, "c": 6.689, "beta": 127.34}, "sites": [["Rb", "2a", 0, 0, 0], ["O", "4e", 0.3735, 0.1709, 0.5316], ["O", "4e", 0.4005, 0.7097, 0.3818]]}}, "values": {"formation_energy_eV_per_atom": -0.573, "energy_above_hull_meV_per_atom": 0, "cohesive_energy_eV_per_atom": 3.0, "band_gap_eV": 0.0, "states_at_fermi_level_per_eV_per_atom": 0.39, "unenhanced_sommerfeld_coefficient_mJ_per_K2_per_mol_of_atoms": 0.92, "density_g_per_cm3": 2.62, "volume_Å3_per_atom": 18.92, "magnetic_order": "ferromagnetic", "kind_of_order_is_decided_in_this_method": false, "net_moment_μB_per_formula_unit": 3.0, "dimensions_of_bonding": 3, "is_polar": false, "nearest_neighbours_Å": {"O–O": 1.27, "Rb–O": 2.98}, "neighbours": {"Rb": "12 O (4 at 2.98, 4 at 3.00 and 4 at 3.03 Å)", "O": "1 O at 1.27 Å and 3 Rb (1 at 2.98, 1 at 3.00 and 1 at 3.03 Å)"}, "lowest_mixture_of_other_formulas": [{"formula": "RbO2", "space_group": "Immm", "share_of_atoms": 0.6, "formation_energy_eV_per_atom": -0.936, "structure_is_by_analogy": true}, {"formula": "O2", "space_group": "C2/m", "share_of_atoms": 0.4, "formation_energy_eV_per_atom": -0.028, "structure_is_from": "the Materials Project"}], "energy_above_that_mixture_meV_per_atom": 0}, "notes_on_the_results": {"notes": ["The crystal's relaxation began in space group P2_1/c with 10 atoms in the primitive cell, and ended within 0.03 Å of the higher symmetry of space group Cmce.", "Started from a learned potential's guess instead, DFT relaxes the crystal into another form, which isn't clearly lower.", "No other structure of this formula was found to lie lower.", "The magnetic order is undecided, since the lowest states are too close to rank with confidence.", "The crystal's O₂ or O₃ groups have unpaired electrons, which r²SCAN spreads into a band. The superoxides of K, Rb and Cs are really insulators (Kováčik et al., 2012, arXiv:1206.1423), and this crystal may well be one too."]}, "run_times": {"relaxation_and_ground_state": ["The learned potential PET-MAD, first guess at the structure, which DFT may not use (10 atoms): 19 s on 4 vCPUs (AMD EPYC).", "r²SCAN single point, 8 runs (10 atoms): from 10 s (144 k-points, light settings) to 31 s (144 k-points, spin-polarised, light settings) on 4 vCPUs (Intel Xeon), summing to 2.6 min.", "r²SCAN single point, 39 runs (spin-polarised, light settings): from 5 s (10 atoms, 144 k-points) to 35 s (40 atoms, 36 k-points) on 16 vCPUs, summing to 8.2 min.", "r²SCAN relaxation, 27 runs (spin-polarised): from 7 s (10 atoms, 90 k-points, 2 steps) to 3.0 min (40 atoms, 24 k-points, 15 steps) on 16 vCPUs, summing to 24 min.", "r²SCAN single point (10 atoms, 144 k-points, spin-polarised, light settings): 13 s on 16 vCPUs (Intel Xeon).", "r²SCAN single point with band energies, 2 runs (10 atoms, 480 k-points, spin-polarised): 27 s (bands at 386 k-points) and 44 s (bands at 36 k-points) on 16 vCPUs (Intel Xeon).", "Together these used 9.2 vCPU-hours."]}}